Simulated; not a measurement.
{"formula": "Ca3Fe2Si3O12", "space_group": "Ia-3d", "property": "relaxed structure and ground state", "method": {"name": "r²SCANh", "program": "dft", "in_general": "The crystal is relaxed with density functional theory in a plane-wave PAW code, using r²SCANh, a hybrid of r²SCAN with a tenth of exact exchange, with spin. DFT starts from a learned potential's guess (PET-MAD or PET-OMat) where that lies near the starting structure, and from the starting structure too where the guess goes far. A few collinear magnetic orders are tried wherever a moment survives, and the relaxation keeps the starting symmetry unless such an order lowers it. All this is at 0 K, for perfectly ordered crystals, without zero-point energy, spin–orbit coupling, a Hubbard U or long-range dispersion forces. Here r²SCAN relaxes each crystal first and searches its magnetic orders. r²SCANh then relaxes it again on a coarser k-mesh, and its energy is corrected to the usual mesh by the change that r²SCAN shows between the two. That leaves an error of about 2 meV per atom in an insulator, and up to 20 in a metal. Where both functionals give a crystal no moments and a gap of over 0.15 eV, and r²SCAN shows that the coarser mesh displaces its structure, that is corrected in the same way."}, "structure": {"cell": {"a": 12.037}, "sites": [["Ca", "24c", 0.125, 0, 0.25], ["Fe", "16a", 0, 0, 0], ["Si", "24d", 0.375, 0, 0.25], ["O", "96h", 0.0395, 0.0487, 0.6556]], "relaxed_in": "r²SCANh", "starting_structure": "a measured one from the Crystallography Open Database", "before_relaxation": {"space_group": "Ia-3d", "cell": {"a": 12.064}, "sites": [["Ca", "24c", 0.125, 0, 0.25], ["Fe", "16a", 0, 0, 0], ["Si", "24d", 0.375, 0, 0.25], ["O", "96h", 0.0393, 0.0486, 0.6554]]}}, "values": {"volume_Å3_per_atom": 10.9, "density_g_per_cm3": 3.87, "formation_energy_eV_per_atom": -2.948, "band_gap_eV": 3.42, "least_direct_gap_eV": 3.42, "magnetic_order": "antiferromagnetic", "net_spin_moment_μB_per_formula_unit": 0.0, "largest_atomic_spin_moment_μB": 4.07}, "measured": ["Measured at an unlisted temperature: a = 12.064 Å (Pilati et al., Acta Crystallographica B, 1996; COD 2101484). The relaxed volume is 0.7% smaller. In the measured cell, the relaxed fractional coordinates put every atom within 0.01 Å of its measured place."], "notes_on_the_results": {"notes": ["Relaxed Ca₃Fe₂Si₃O₁₂: space group Ia-3d, 80 atoms in the primitive cell, 10.90 Å³ per atom, 3.87 g/cm³", "Neighbours: Ca has 8 O (4 at 2.36 and 4 at 2.50 Å). Fe has 6 O at 2.02 Å [FeO₆ octahedron]. Si has 4 O at 1.64 Å [SiO₄ tetrahedron, angles 102 to 113°]. O has 1 Si at 1.64 Å, 1 Fe at 2.02 Å (Si–O–Fe 133°) and 2 Ca at 2.36 and 2.50 Å. The shortest Ca–Si distance is 3.01 Å, Ca–Fe 3.36 Å, Fe–Si 3.36 Å, Ca–Ca 3.69 Å and Si–Si 3.69 Å.", "Formation energy: −2.948 eV per atom, from fcc Ca (space group Fm-3m), ferromagnetic bcc Fe (space group Im-3m), Si (space group Fd-3m) and O₂ molecules.", "Magnetism: antiferromagnetic, with no net moment. Spins are opposed in half of the Fe–Fe pairs at 5.21 Å and in 2/3 at 6.02 Å. The moments within atomic spheres, whose radii are about 0.4 of each atom's shortest bond and so grow with it, are Fe ±4.07, O ±0.08 μB. r²SCAN searched the magnetic orders from 15 collinear starts, and its best with opposed spins was then relaxed in r²SCANh, as were parallel spins. In r²SCANh it lies 13.2 meV per Fe below them. The hybrid's coarser k-mesh shifts r²SCAN's own difference between the two by 11 meV per Fe, and may shift the hybrid's by much of that. So that difference isn't given as the energy between orders. In r²SCAN itself, the best order with opposed spins lies 10.1 meV per Fe below parallel spins.", "r²SCAN had relaxed the crystal to 10.98 Å³ per atom.", "Band gap (r²SCANh): 3.42 eV, direct, at Γ. The valence bands are as high at N, to within 0.01 eV. On this structure r²SCAN's gap is 2.01 eV, and direct."]}, "run_times": {"this_calculation": ["The learned potential PET-OMat, first guess at the structure, which DFT may not use (80 atoms): 8 s on 4 vCPUs (Intel Xeon).", "r²SCAN single point, 21 runs (80 atoms, spin-polarised): from 12 s (2×2×2 k-mesh, light settings) to 4.6 min (4×4×4 k-mesh) on 16 vCPUs, summing to 16 min.", "r²SCAN single point, 3 runs (80 atoms): from 14 s (2×2×2 k-mesh, light settings) to 26 s (2 k-points, spin-polarised) on 4 vCPUs (AMD EPYC), summing to 66 s.", "r²SCAN relaxation (80 atoms, 3×3×3 k-mesh, spin-polarised, 5 steps): 46 s on 16 vCPUs (Intel Xeon).", "r²SCANh single point, 2 runs (80 atoms, 2 k-points, spin-polarised): 53 to 64 s each on 16 vCPUs (AMD EPYC).", "PBEsol+U single point (80 atoms, 2×2×2 k-mesh, spin-polarised): 15 s on 16 vCPUs (AMD EPYC).", "PBEsol+U single point (80 atoms, 2×2×2 k-mesh, spin-polarised): 26 s on 4 vCPUs (AMD EPYC).", "r²SCANh single point, 2 runs (80 atoms, 2 k-points, spin-polarised): 4.4 to 7.1 min each on 16 vCPUs (AMD EPYC).", "r²SCANh relaxation, 2 runs (80 atoms, 2 k-points, spin-polarised, 5 steps): 2.0 to 2.5 min each on 16 vCPUs (AMD EPYC).", "r²SCAN single point with band energies, 2 runs (80 atoms, 45 k-points, spin-polarised): 56 s (bands at 13 k-points) and 64 s (bands at 14 k-points) on 16 vCPUs (AMD EPYC).", "r²SCANh single point with band energies (80 atoms, 4 k-points, bands at 1 k-point, spin-polarised): 75 s on 32 vCPUs (AMD EPYC).", "Together these used 11 vCPU-hours."]}}